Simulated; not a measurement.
{"formula": "AgPb5Br12", "space_group": "C2/m", "property": "Bader charges", "method": {"name": "r²SCAN+rVV10, with Bader's analysis of the density", "program": "our DFT code", "known_error": "In our tests on over 100 crystals, our DFT code's and VASP's mean charges of an element differed by 0.01 e in the median, and by about 0.3 e at most, in perchlorates, where our DFT code's match a calculation with all the electrons."}, "notes": ["Sites are numbered by element in the order of the structure's list, and are given only where an element's atoms differ by 0.05 e or more.", "A Bader charge is not an oxidation state: in a salt it's usually smaller, and in an alloy it also counts how the atoms share the space.", "Our own script averages the atoms' charges, and gives any maximum of the density on a bond between two like atoms of a non-metal or metalloid to those atoms.", "The values leave out spin–orbit coupling.", "The remaining notes are on the crystal's structure and ground state.", "Without a U, the gap in r²SCAN+rVV10 of a compound with moments on an open d shell can be several times too narrow.", "r²SCAN+rVV10 can choose the wrong magnetic order, or give one to a crystal that really has none."], "caution": "The crystal's structure or ground state is in some doubt; see the notes after the results.", "structure": {"cell": {"a": 7.582, "b": 12.984, "c": 12.769, "beta": 103.51}, "sites": [["Ag", "2a", 0, 0, 0], ["Pb", "2d", 0, 0.5, 0.5], ["Pb", "4g", 0, 0.3398, 0], ["Pb", "4h", 0, 0.1667, 0.5], ["Br", "4i", 0.1158, 0, 0.3654], ["Br", "4i", 0.2902, 0, 0.8637], ["Br", "8j", 0.1957, 0.1437, 0.121], ["Br", "8j", 0.1136, 0.3324, 0.3618]], "relaxed_in": "r²SCAN+rVV10", "starting_structure": "a calculated one from the Alexandria database"}, "values": {"mean_charges_e": {"Ag": 0.68, "Pb": 1.18, "Br": -0.55}, "charges_of_unlike_sites_e": {"Br1": -0.58, "Br2": -0.57, "Br3": -0.48, "Br4": -0.59}, "mean_basin_volumes_Å3": {"Ag": 18.5, "Pb": 25.5, "Br": 38.2}}, "ground_state": {"method": "r²SCAN+rVV10", "program": "our DFT code", "energy_above_hull_meV_per_atom": 51, "magnetic_order": "antiferromagnetic", "kind_of_order_is_decided_in_this_method": false}, "notes_on_the_results": {"notes": ["The remaining notes are on the crystal's structure and ground state.", "The crystal's relaxation moved far from the starting structure.", "The magnetic order is undecided, since the lowest states are too close to rank with confidence. The spins lie 7.5 Å or more apart and hardly couple, so they would be paramagnetic at all but the lowest temperatures.", "The ground state's band edges weren't searched for again with spin–orbit coupling, so its gap with that may be too wide."]}, "run_times": {"this_property": ["Our DFT code, r²SCAN+rVV10 single point with Bader charges (36 atoms, 42 k-points, spin-polarised): 1.8 min on 16 vCPUs (Intel Xeon)."]}}